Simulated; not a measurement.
{"formula": "Sr2ThF8", "space_group": "I4/mmm", "property": "Bader charges", "method": {"name": "r²SCAN, with Bader's analysis of the density", "program": "our DFT code", "known_error": "In our tests on over 100 crystals, our DFT code's and VASP's mean charges of an element differed by 0.01 e in the median, and by about 0.3 e at most, in perchlorates, where our DFT code's match a calculation with all the electrons."}, "notes": ["A Bader charge is not an oxidation state: in a salt it's usually smaller, and in an alloy it also counts how the atoms share the space.", "Our own script averages the atoms' charges, and gives any maximum of the density on a bond between two like atoms of a non-metal or metalloid to those atoms.", "The values leave out spin–orbit coupling.", "The remaining notes are on the crystal's structure and ground state.", "The gap of a halide in r²SCAN is typically 25 to 35% too narrow, by our tests."], "values": {"mean_charges_e": {"Sr": 1.74, "Th": 3.02, "F": -0.81}, "mean_basin_volumes_Å3": {"Sr": 16.8, "Th": 17.2, "F": 16.2}}, "structure": {"cell": {"a": 5.88, "c": 11.22}, "sites": [["Sr", "4d", 0, 0.5, 0.25], ["Th", "2a", 0, 0, 0], ["F", "16m", 0.224, 0.224, 0.1258]], "relaxed_in": "r²SCAN", "starting_structure": "a calculated one, made by putting other elements into a structure from the Materials Project or the Crystallography Open Database and relaxing it with the learned potential PET-OMat"}, "ground_state": {"method": "r²SCAN", "program": "our DFT code", "energy_above_hull_meV_per_atom": 63, "magnetic_order": "none"}, "notes_on_the_results": {"notes": ["The basins leave out 7% of the cell, where the density is under 0.001 electrons per bohr³."]}, "run_times": {"this_property": ["Our DFT code, r²SCAN single point with Bader charges (11 atoms, 200 k-points): 10 s on 4 vCPUs (Intel Xeon)."]}}